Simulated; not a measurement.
{"formula": "YSc3O6", "space_group": "Ia-3", "property": "infrared spectrum", "method": {"name": "r²SCAN, from the harmonic vibrations at Γ and the Born charges", "program": "dft", "known_error": "In our tests of r²SCAN on 200 measured infrared and Raman lines of 41 crystals, half of the frequencies were within 1.6% and nine in ten within 7%, soft ones worst, but no intensity was compared with a measurement."}, "notes": ["By symmetry, the optical modes are 4Ag + 4Eg + 14Tg, seen in Raman spectra alone; 16Tu, seen in infrared spectra alone; and 5Au + 5Eu, seen in neither.", "The lines are at their harmonic, transverse frequencies. Stability away from Γ wasn't calculated. Intensities are areas, averaged over directions and for a mole of the formula as it's written. A relative one has the largest as 100, and is null where symmetry forbids the line. Only the main shares of the kinetic energy are given. A line with no motion named may still stretch bonds.", "The remaining notes are on the crystal's structure and ground state.", "The gap in r²SCAN is typically 20 to 30% too narrow, by our tests."], "values": {"infrared_active_lines": 16, "strongest_line_cm-1": 399, "its_intensity_km_per_mol": 2525, "total_intensity_km_per_mol": 10279, "highest_polar_longitudinal_frequency_cm-1": 702, "lines": [{"frequency_cm-1": 103, "symmetry": "Au", "relative_intensity": null, "raman_active": false, "kinetic_energy": "Y 81%"}, {"frequency_cm-1": 123, "symmetry": "Tu", "relative_intensity": 3, "raman_active": false, "kinetic_energy": "Y 74%"}, {"frequency_cm-1": 152, "symmetry": "Eu", "relative_intensity": null, "raman_active": false, "kinetic_energy": "Y 59%, Sc 31%"}, {"frequency_cm-1": 168, "symmetry": "Tu", "relative_intensity": 0, "raman_active": false, "kinetic_energy": "Y 70%, Sc 19%"}, {"frequency_cm-1": 174, "symmetry": "Tg", "relative_intensity": null, "raman_active": true, "kinetic_energy": "Sc 92%"}, {"frequency_cm-1": 188, "symmetry": "Ag", "relative_intensity": null, "raman_active": true, "kinetic_energy": "Sc 69%, O 31%"}, {"frequency_cm-1": 191, "symmetry": "Tu", "relative_intensity": 2, "raman_active": false, "kinetic_energy": "Sc 43%, Y 31%, O 26%"}, {"frequency_cm-1": 198, "symmetry": "Tg", "relative_intensity": null, "raman_active": true, "kinetic_energy": "Sc 84%, O 16%"}, {"frequency_cm-1": 212, "symmetry": "Tu", "relative_intensity": 4, "raman_active": false, "kinetic_energy": "Sc 54%, O 25%, Y 21%"}, {"frequency_cm-1": 240, "symmetry": "Tg", "relative_intensity": null, "raman_active": true, "kinetic_energy": "Sc 60%, O 40%"}, {"frequency_cm-1": 253, "symmetry": "Tu", "relative_intensity": 9, "raman_active": false, "kinetic_energy": "Sc 76%, O 18%"}, {"frequency_cm-1": 261, "symmetry": "Tu", "relative_intensity": 62, "raman_active": false, "kinetic_energy": "Sc 49%, O 42%", "motion": "stretches Sc–O"}, {"frequency_cm-1": 271, "symmetry": "Tg", "relative_intensity": null, "raman_active": true, "kinetic_energy": "O 79%, Sc 21%"}, {"frequency_cm-1": 277, "symmetry": "Eg", "relative_intensity": null, "raman_active": true, "kinetic_energy": "Sc 69%, O 31%"}, {"frequency_cm-1": 285, "symmetry": "Eu", "relative_intensity": null, "raman_active": false, "kinetic_energy": "Sc 47%, Y 26%, O 26%"}, {"frequency_cm-1": 297, "symmetry": "Au", "relative_intensity": null, "raman_active": false, "kinetic_energy": "Sc 50%, O 36%"}, {"frequency_cm-1": 300, "symmetry": "Tu", "relative_intensity": 64, "raman_active": false, "kinetic_energy": "O 55%, Sc 32%"}, {"frequency_cm-1": 301, "symmetry": "Tg", "relative_intensity": null, "raman_active": true, "kinetic_energy": "O 54%, Sc 46%", "motion": "stretches Sc–O"}, {"frequency_cm-1": 309, "symmetry": "Tg", "relative_intensity": null, "raman_active": true, "kinetic_energy": "Sc 53%, O 47%"}, {"frequency_cm-1": 332, "symmetry": "Eg", "relative_intensity": null, "raman_active": true, "kinetic_energy": "O 83%, Sc 17%", "motion": "stretches Sc–O"}, {"frequency_cm-1": 333, "symmetry": "Tu", "relative_intensity": 59, "raman_active": false, "kinetic_energy": "O 55%, Sc 25%, Y 21%"}, {"frequency_cm-1": 335, "symmetry": "Tg", "relative_intensity": null, "raman_active": true, "kinetic_energy": "Sc 66%, O 34%"}, {"frequency_cm-1": 338, "symmetry": "Tu", "relative_intensity": 16, "raman_active": false, "kinetic_energy": "O 73%, Sc 24%", "motion": "stretches Sc–O"}, {"frequency_cm-1": 357, "symmetry": "Au", "relative_intensity": null, "raman_active": false, "kinetic_energy": "O 77%, Sc 22%"}, {"frequency_cm-1": 366, "symmetry": "Tg", "relative_intensity": null, "raman_active": true, "kinetic_energy": "O 91%", "motion": "stretches Sc–O"}, {"frequency_cm-1": 369, "symmetry": "Tu", "relative_intensity": 3, "raman_active": false, "kinetic_energy": "O 73%, Sc 25%"}, {"frequency_cm-1": 372, "symmetry": "Eu", "relative_intensity": null, "raman_active": false, "kinetic_energy": "O 88%"}, {"frequency_cm-1": 383, "symmetry": "Ag", "relative_intensity": null, "raman_active": true, "kinetic_energy": "O 74%, Sc 26%"}, {"frequency_cm-1": 399, "symmetry": "Tu", "relative_intensity": 100, "raman_active": false, "kinetic_energy": "O 62%, Sc 28%"}, {"frequency_cm-1": 415, "symmetry": "Tg", "relative_intensity": null, "raman_active": true, "kinetic_energy": "O 80%, Sc 20%", "motion": "stretches Sc–O"}, {"frequency_cm-1": 420, "symmetry": "Tu", "relative_intensity": 58, "raman_active": false, "kinetic_energy": "Sc 51%, O 44%"}, {"frequency_cm-1": 425, "symmetry": "Eg", "relative_intensity": null, "raman_active": true, "kinetic_energy": "O 87%"}, {"frequency_cm-1": 429, "symmetry": "Tg", "relative_intensity": null, "raman_active": true, "kinetic_energy": "O 89%"}, {"frequency_cm-1": 443, "symmetry": "Eu", "relative_intensity": null, "raman_active": false, "kinetic_energy": "O 85%"}, {"frequency_cm-1": 450, "symmetry": "Ag", "relative_intensity": null, "raman_active": true, "kinetic_energy": "O 96%", "motion": "stretches Sc–O"}, {"frequency_cm-1": 453, "symmetry": "Tu", "relative_intensity": 2, "raman_active": false, "kinetic_energy": "O 90%"}, {"frequency_cm-1": 464, "symmetry": "Au", "relative_intensity": null, "raman_active": false, "kinetic_energy": "O 83%, Sc 16%", "motion": "stretches Sc–O"}, {"frequency_cm-1": 484, "symmetry": "Tg", "relative_intensity": null, "raman_active": true, "kinetic_energy": "O 86%", "motion": "stretches Sc–O"}, {"frequency_cm-1": 494, "symmetry": "Tu", "relative_intensity": 0, "raman_active": false, "kinetic_energy": "O 97%"}, {"frequency_cm-1": 500, "symmetry": "Tg", "relative_intensity": null, "raman_active": true, "kinetic_energy": "O 99%", "motion": "stretches Sc–O"}, {"frequency_cm-1": 518, "symmetry": "Tu", "relative_intensity": 0, "raman_active": false, "kinetic_energy": "O 98%", "motion": "stretches Sc–O"}, {"frequency_cm-1": 538, "symmetry": "Au", "relative_intensity": null, "raman_active": false, "kinetic_energy": "O 95%", "motion": "stretches Sc–O"}, {"frequency_cm-1": 586, "symmetry": "Tg", "relative_intensity": null, "raman_active": true, "kinetic_energy": "O 88%"}, {"frequency_cm-1": 606, "symmetry": "Tu", "relative_intensity": 24, "raman_active": false, "kinetic_energy": "O 88%", "motion": "stretches Sc–O"}, {"frequency_cm-1": 609, "symmetry": "Ag", "relative_intensity": null, "raman_active": true, "kinetic_energy": "O 100%"}, {"frequency_cm-1": 613, "symmetry": "Eg", "relative_intensity": null, "raman_active": true, "kinetic_energy": "O 99%", "motion": "stretches Sc–O"}, {"frequency_cm-1": 641, "symmetry": "Eu", "relative_intensity": null, "raman_active": false, "kinetic_energy": "O 90%", "motion": "stretches Sc–O"}, {"frequency_cm-1": 652, "symmetry": "Tg", "relative_intensity": null, "raman_active": true, "kinetic_energy": "O 89%", "motion": "stretches Sc–O"}]}, "structure": {"cell": {"a": 10.032}, "sites": [["Y", "8a", 0, 0, 0], ["Sc", "24d", 0.2804, 0, 0.25], ["O", "48e", 0.1022, 0.1484, 0.6318]], "relaxed_in": "r²SCAN", "starting_structure": "an ordered model of a disordered alloy, made by putting other elements into a structure from the Materials Project or the Crystallography Open Database and relaxing it with the learned potential PET-OMat"}, "ground_state": {"method": "r²SCAN", "program": "dft", "energy_above_hull_meV_per_atom": 33, "magnetic_order": "none"}, "notes_on_the_results": {"notes": ["The Born charges, as means over directions and each element's atoms, are 3.85 for Y, 3.72 for Sc and −2.50 for O. A flat surface's strongest phonon polariton, at which the permittivity is −1, lies at 665 cm⁻¹."]}, "run_times": {"this_property": ["r²SCAN DFPT Γ-point phonons, permittivity and Born charges with their ground state (40 atoms, 3×3×3 k-mesh, 3×3×3 k-mesh for the density and further k-points of its own for the field's response): 1.7 min on 16 vCPUs (AMD EPYC)."]}}